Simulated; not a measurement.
{"formula": "TlI", "space_group": "Cmcm", "property": "surface energy and band edges", "of": {"face": "(1 1 1)", "termination": "I, with Tl at 0.11 Å beneath it as cut"}, "method": {"name": "r²SCAN+rVV10 on a slab, with HSE06 for the band edges that are marked so", "program": "dft", "known_error": "In our tests on ten faces, ionisation energies were on average 0.4 eV off in HSE06 and 0.8 in r²SCAN, and up to 1.1 and 1.7 too low (MgO), and seven faces' affinities 0.3 and 0.4 eV off on average, and up to 0.9 and 1.2; the surface energy is untested."}, "notes": ["The cut breaks 13.0 Tl–I (3.32 to 3.49 Å) bonds per nm², besides 4.3 Tl–I (3.86 Å) and 2.2 Tl–Tl (3.72 Å) contacts, for the two new faces together.", "The slab is bare and stoichiometric. A learned potential (PET-OMat) chose its cut and starting positions, from which r²SCAN+rVV10 relaxed it, with its middle held. A reconstruction may have been missed.", "The remaining notes are on the crystal's structure and ground state.", "Without spin–orbit coupling, the gap in r²SCAN+rVV10 of a halide of Tl or Pb is typically about 10% too narrow.", "With spin–orbit coupling a gap in r²SCAN+rVV10 is usually too narrow, so it needn't be nearer the real one than the gap without."], "structure": {"cell": {"a": 4.598, "b": 12.843, "c": 5.174}, "sites": [["Tl", "4c", 0, 0.1041, 0.25], ["I", "4c", 0, 0.3625, 0.25]], "relaxed_in": "r²SCAN+rVV10", "starting_structure": "a measured one from the Crystallography Open Database", "slab": {"atoms": 28, "thickness_A": 23.2, "surface_cell": {"a": 6.92, "b": 6.82, "gamma": 77.1}}}, "values": {"surface_energy_J_per_m2": 0.33, "ionisation_energy_eV": 5.75, "electron_affinity_eV": 3.35, "ionisation_energy_hse06_eV": 5.88, "electron_affinity_hse06_eV": 3.26, "gap_at_face_eV": 2.4, "tensile_surface_stress_averaged_over_directions_N_per_m": 0.0, "outer_atoms_move_out_from_slab_middle_A": {"I": -0.14}}, "measured": ["Measured on TlI (Cmcm): electron affinity 3 eV (p-type).", "Measured on TlI (Cmcm): electron affinity 3 eV.", "Measured on TlI (Cmcm): ionisation energy 5.6 eV (p-type).", "Measured on TlI (Cmcm): ionisation energy 5.6 eV (photoelectric emission)."], "ground_state": {"method": "r²SCAN+rVV10", "program": "dft", "energy_above_hull_meV_per_atom": 0, "magnetic_order": "none"}, "notes_on_the_results": {"notes": ["The values leave out spin–orbit coupling, which takes the crystal's gap from 2.40 to 1.87 eV, and can move both band edges.", "Another cut of this face gives 0.22 J/m²."]}, "run_times": {"this_property": ["The learned potential PET-OMat, first guess at the structure, which DFT may not use (4 atoms): 9 s on 4 vCPUs (AMD EPYC).", "The learned potential PET-OMat, screening and relaxations of candidate slabs, 3 runs (at most 128 atoms): from 20 s (1 face) to 62 s (12 faces) on 16 vCPUs (Intel Xeon), summing to 1.7 min.", "r²SCAN+rVV10 relaxation in a fixed cell (8 atoms, 16 k-points, cell with vacuum, 3 steps): 16 s on 4 vCPUs (Intel Xeon).", "r²SCAN+rVV10 relaxation in a fixed cell, 9 runs (cell with vacuum): from 6 s (12 atoms, 16 k-points, 5 steps) to 48 s (32 atoms, 6 k-points, 4 steps) on 16 vCPUs, summing to 4.2 min.", "r²SCAN+rVV10 single point, 13 runs: from 5 s (4 atoms, 75 k-points) to 50 s (24 atoms, 4 k-points, cell with vacuum) on 4 vCPUs (Intel Xeon), summing to 4.4 min.", "r²SCAN+rVV10 single point, 6 runs (9 k-points, cell with vacuum): from 13 s (20 atoms) to 38 s (32 atoms) on 16 vCPUs (Intel Xeon), summing to 2.3 min.", "r²SCAN+rVV10 single point with band energies, 5 runs (cell with vacuum): from 14 s (12 atoms, 20 k-points, bands at 28 k-points) to 75 s (32 atoms, 9 k-points, bands at 17 k-points) on 16 vCPUs (Intel Xeon), summing to 4.1 min.", "r²SCAN+rVV10 single point with band energies, 2 runs (4 atoms, bands at 1 k-point): 5 s (48 k-points) and 8 s (75 k-points) on 4 vCPUs (Intel Xeon).", "HSE06 single point with band energies (4 atoms, 75 k-points, bands at 7 k-points): 17 s on 16 vCPUs (Intel Xeon).", "HSE06 single point, 5 runs (cell with vacuum): from 12 s (8 atoms, 9 k-points) to 54 s (24 atoms, 4 k-points) on 16 vCPUs (Intel Xeon), summing to 2.9 min.", "Together these used 4.5 vCPU-hours.", "These runs were for 5 cuts of its faces together."]}}